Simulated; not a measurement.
{"formula": "Co2FeRhSe6", "space_group": "R3", "property": "Bader charges", "method": {"name": "r²SCAN, with Bader's analysis of the density", "program": "our DFT code", "known_error": "In our tests on over 100 crystals, our DFT code's and VASP's mean charges of an element differed by 0.01 e in the median, and by about 0.3 e at most, in perchlorates, where our DFT code's match a calculation with all the electrons."}, "notes": ["A Bader charge is not an oxidation state: in a salt it's usually smaller, and in an alloy it also counts how the atoms share the space.", "Our own script averages the atoms' charges, and gives any maximum of the density on a bond between two like atoms of a non-metal or metalloid to those atoms.", "Electrons between the atoms, as in an electride, count as an atom's unless the density has a maximum there.", "The remaining notes are on the crystal's structure and ground state.", "Without a U, r²SCAN can turn an insulating sulfide or selenide with moments into a metal, as r²SCAN did GaV₄S₈ in our tests, though most such metals had no gap in HSE06 either.", "r²SCAN can give a metal moments that are too large, or that the real one lacks, and can choose the wrong order."], "values": {"mean_charges_e": {"Co": 0.59, "Fe": 0.78, "Rh": 0.32, "Se": -0.38}, "mean_basin_volumes_Å3": {"Co": 10.6, "Fe": 10.5, "Rh": 15.4, "Se": 21.1}}, "structure": {"cell": {"a": 6.144, "c": 15.938}, "sites": [["Co", "3a", 0, 0, 0], ["Co", "3a", 0, 0, 0.5008], ["Fe", "3a", 0, 0, 0.6953], ["Rh", "3a", 0, 0, 0.1976], ["Se", "9b", 0.0071, 0.3141, 0.0963], ["Se", "9b", 0.0115, 0.7022, 0.5995]], "relaxed_in": "r²SCAN", "starting_structure": "a calculated one from the Alexandria database"}, "ground_state": {"method": "r²SCAN", "program": "our DFT code", "energy_above_hull_meV_per_atom": 105, "magnetic_order": "ferrimagnetic"}, "run_times": {"this_property": ["Our DFT code, r²SCAN single point with Bader charges (10 atoms, 8×8×8 k-mesh, spin-polarised): 68 s on 16 vCPUs (AMD EPYC)."]}}